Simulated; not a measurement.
{"formula": "AlSiTe", "space_group": "R-3m", "property": "Seebeck coefficient against doping and temperature", "of": {"carriers": "electrons"}, "method": {"name": "Boltzmann equation at a constant relaxation time, on HSE06's bands with spin–orbit coupling, as our own script fitted them to its levels and r²SCAN's", "program": "The DFT code and BoltzTraP2 26.3.1", "known_error": "In our only tests with gaps over 1 eV in r²SCAN, on three oxides and TiCoSb, whose gaps reach 2.2 eV, it fell short of all 14 measured coefficients, typically by a third. Our checks add no k-points between the lines that a note describes, so a value can occasionally be off by several times what they show, above all where many bands cross near an edge, as in a supercell."}, "notes": ["Each mass is that of one parabolic band with as many electrons and the same conductivity or Seebeck coefficient.", "The values without an axis are for grains of all orientations side by side.", "While one sign of carrier conducts, the coefficient depends on how the relaxation time changes with energy, and not on its length. The second set of values has scattering in proportion to the density of states, which in doped crystals missed measurements by more, nearly always falling short, and sometimes had the wrong sign.", "Doping only moves the Fermi level in the static crystal's bands, which is crude at 10²¹ per cm³. Phonon drag and polarons are left out, and whether the crystal can be so doped or so heated isn't calculated.", "The remaining notes are on the crystal's structure and ground state.", "Without spin–orbit coupling, a narrow gap in r²SCAN+rVV10 of a compound of Sb, Te, Hg or Tl can be too wide as well as too narrow."], "caution": "Some of these results are doubtful; see the notes after them.", "values": {"net_doping_per_cm3": [1e+18, 1e+19, 1e+20, 1e+21], "seebeck_coefficient_microvolt_per_K": {"300 K": [-587, -389, -195, -68], "600 K": [-677, -479, -284, -116], "900 K": [-731, -534, -337, -155]}, "seebeck_coefficient_with_scattering_by_density_of_states_microvolt_per_K": {"300 K": [-562, -364, -167, -40], "600 K": [-628, -430, -233, -72], "900 K": [-671, -477, -280, -106]}, "seebeck_coefficient_by_axis_microvolt_per_K": {"a": {"300 K": [-588, -390, -197, -77], "600 K": [-688, -490, -295, -127], "900 K": [-745, -547, -351, -167]}, "c": {"300 K": [-587, -388, -192, -38], "600 K": [-650, -451, -253, -72], "900 K": [-685, -489, -291, -102]}}, "conductivity_over_relaxation_time_1e18_per_ohm_m_s": {"300 K": [0.039, 0.4, 4.1, 45], "600 K": [0.042, 0.42, 4.2, 44], "900 K": [0.042, 0.42, 4.2, 42]}, "conductivity_over_relaxation_time_by_axis_1e18_per_ohm_m_s": {"a": {"300 K": [0.041, 0.41, 4.2, 53], "600 K": [0.045, 0.45, 4.6, 52], "900 K": [0.049, 0.49, 4.9, 52]}, "c": {"300 K": [0.037, 0.37, 3.8, 30], "600 K": [0.035, 0.35, 3.5, 27], "900 K": [0.03, 0.3, 2.9, 23]}}, "undoped_seebeck_coefficient_microvolt_per_K": {"900 K": 133}, "undoped_seebeck_coefficient_with_scattering_by_density_of_states_microvolt_per_K": {"900 K": 708}, "undoped_seebeck_coefficient_by_axis_microvolt_per_K": {"a": {"900 K": -374}, "c": {"900 K": 575}}, "undoped_conductivity_over_relaxation_time_1e18_per_ohm_m_s": {"900 K": 0.0015}, "undoped_conductivity_over_relaxation_time_by_axis_1e18_per_ohm_m_s": {"a": {"900 K": 0.001}, "c": {"900 K": 0.0023}}, "undoped_carriers_of_each_sign_per_cm3": {"900 K": 1.3e+16}, "fermi_level_above_the_conduction_band_bottom_eV": {"300 K": [-0.12, -0.06, 0.02, 0.18], "600 K": [-0.28, -0.16, -0.03, 0.16], "900 K": [-0.46, -0.29, -0.1, 0.14]}, "conductivity_mass_in_electron_masses": {"300 K": [0.71, 0.71, 0.69, 0.62], "600 K": [0.67, 0.67, 0.67, 0.64], "900 K": [0.67, 0.67, 0.66, 0.67]}, "seebeck_mass_in_electron_masses": {"300 K": [2.1, 2.1, 2.0, 2.3], "600 K": [2.1, 2.1, 2.1, 2.2], "900 K": [2.1, 2.1, 2.1, 2.1]}, "highest_power_factor_over_relaxation_time_1e10_W_per_m_K2_s": {"300 K": 21, "600 K": 59, "900 K": 100}, "doping_at_that_power_factor_per_cm3": {"300 K": 9e+20, "600 K": 9e+20, "900 K": 1e+21}, "seebeck_coefficient_at_that_power_factor_microvolt_per_K": {"300 K": -75, "600 K": -126, "900 K": -155}, "with_a_coefficient_of_at_least_100_microvolt_per_K": {"highest_power_factor_over_relaxation_time_1e10_W_per_m_K2_s": {"300 K": 18}, "doping_at_that_power_factor_per_cm3": {"300 K": 4e+20}, "seebeck_coefficient_at_that_power_factor_microvolt_per_K": {"300 K": -101}}, "gap_of_these_bands_eV": 1.44}, "structure": {"cell": {"a": 3.993, "c": 35.346}, "sites": [["Al", "6c", 0, 0, 0.2458], ["Si", "6c", 0, 0, 0.177], ["Te", "6c", 0, 0, 0.3842]], "relaxed_in": "r²SCAN+rVV10", "starting_structure": "a calculated one, made by putting other elements into a structure from the Materials Project or the Crystallography Open Database and relaxing it with the learned potential PET-OMat"}, "ground_state": {"method": "r²SCAN+rVV10", "program": "dft", "energy_above_hull_meV_per_atom": 0, "magnetic_order": "none"}, "notes_on_the_results": {"notes": ["The bands are r²SCAN's, corrected by a fit to HSE06's own levels at 49 k-points. Near the edges the fit misses a point that is left out of it by about 2 meV, on average.", "The bands have a gap of 1.44 eV, against a gap of 1.13 eV in r²SCAN with spin–orbit coupling.", "Within 0.3 eV of their bottom, the conduction bands have minima at the zone-boundary point k = (0, 0.5, 1) (3 valleys) and at the zone-boundary point k = (0, 0.5, 1) (3 valleys, 0.13 eV higher). Here k is in the reciprocal axes of the conventional cell. Valleys with a barrier of under 15 meV between them count as one. Where two bands cross, the interpolation can make the crossing look like a valley.", "The sums count the calculated bands' states within 1.2 eV of the band edges, with BoltzTraP2's limit on the Fermi function's argument (fd._FD_XMAX) set to 60. For the second set, our script finds the mean squared velocity at each energy in bins of 0.005 meV, on up to eight randomly shifted k-meshes.", "BoltzTraP2 interpolated the bands from 1,177 k-points that symmetry leaves distinct, and misses further points near the edges by about 1 meV. The crystal's lattice planes lie up to 11.8 Å apart, so each k-point near a band edge was put on a line of 16 across the zone, at right angles to those planes. As a check, the sums were repeated with lines of half as many, and with a Fourier series that is smoother from one line to the next, each time with other random shifts. That changes the given tables of Seebeck coefficients and conductivities by 1% or less, with a coefficient's size taken as at least 86 μV/K and at most 500.", "The undoped values hang on the gap, and the coefficient above all on the assumption that electrons and holes have the same relaxation time. At 900 K they hold only for a perfect crystal, since a real one's defects can outnumber so few carriers. At 300 and 600 K so few carriers cross the gap that they aren't given.", "The highest power factor is sought among the dopings of 10¹⁷ to 10²¹ per cm³ that give the coefficient the carriers' own sign, and leave the Fermi level within 0.5 eV of the gap. At 900 K it is still rising at one of those limits. At 300 K its coefficient is under 100 μV/K in size, so the carriers' own conduction of heat would leave a poor thermoelectric."]}, "run_times": {"this_property": ["r²SCAN single point, 2 runs (6 atoms): 7 s (100 k-points) and 10 s (338 k-points) on 4 vCPUs (AMD EPYC).", "r²SCAN single point with band energies, 3 runs (6 atoms, 100 k-points): from 5 s (bands at 26 k-points) to 11 s (bands at 60 k-points) on 4 vCPUs (AMD EPYC), summing to 24 s.", "r²SCAN+SOC single point with band energies, 3 runs (6 atoms, 100 k-points): from 8 s (bands at 42 k-points) to 17 s (bands at 156 k-points) on 16 vCPUs, summing to 41 s.", "r²SCAN+SOC single point with band energies, 2 runs (6 atoms, 100 k-points): 9 s (bands at 10 k-points) and 10 s (bands at 4 k-points) on 4 vCPUs (Intel Xeon 6975P-C).", "Gaussian-process model of a hybrid's correction to the bands, 3 runs: 1 to 2 s each on 4 vCPUs, summing to 4 s.", "HSE06+SOC single point with band energies, 2 runs (6 atoms, 64 k-points, light settings): 73 s (bands at 17 k-points) and 81 s (bands at 22 k-points) on 16 vCPUs.", "r²SCAN+SOC single point with band energies, 4 runs (6 atoms, 100 k-points, bands at 230 k-points): 14 to 18 s each on 16 vCPUs (Intel Xeon), summing to 68 s.", "BoltzTraP2, band interpolation and Boltzmann transport, 3 runs (6 atoms, 9 bands): from 18 s (597 irreducible k-points) to 26 s (1,177 irreducible k-points) on 4 vCPUs (AMD EPYC), summing to 63 s.", "BoltzTraP2, band interpolation and search for valleys (6 atoms, 9 bands, 263 irreducible k-points): 5 s on 4 vCPUs (AMD EPYC).", "Together these used 79 vCPU-minutes."]}}